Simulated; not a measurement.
{"formula": "ZnTi(BO3)2", "space_group": "P2_1/c", "property": "point defect", "of": {"defect": "O vacancy", "site": ["O", "4e", 0.0642, 0.6735, 0.904]}, "method": {"name": "HSE06 supercell at one k-point, with the atoms held where r²SCAN left them after a search in PBEsol, and corrected for its size", "program": "VASP 6.6.1, with our DFT code for the band gap and the permittivities, and pydefect 0.10.1 for the correction", "known_error": "Seven anion vacancies' levels were 0.5 eV from measured ones on average."}, "notes": ["In such a compound of Ti, HSE06's gap may be too wide as well as too narrow, and the levels' depths err with it.", "The remaining notes are on the crystal's structure and ground state.", "In a wide-gap oxide of Ti, V, Nb, Ta, Mo or W, the gap in r²SCAN is typically 0 to 15% below the measured edge of absorption, by our tests."], "caution": "Some of these results are doubtful; see the notes after them.", "structure": {"cell": {"a": 4.433, "b": 5.65, "c": 8.614, "beta": 119.54}, "sites": [["Zn", "2a", 0, 0, 0], ["Ti", "2d", 0.5, 0, 0.5], ["B", "4e", 0.2483, 0.1294, 0.7472], ["O", "4e", 0.0642, 0.6735, 0.904], ["O", "4e", 0.2742, 0.1959, 0.9081], ["O", "4e", 0.4766, 0.5385, 0.7628]], "relaxed_in": "r²SCAN", "starting_structure": "a calculated one from the Open Quantum Materials Database"}, "values": {"host_band_gap_eV": 4.38, "stable_charges": [2, 1, 0], "further_charges_may_be_stable": true, "transition_levels": [{"charges": "+2/+1", "above_valence_band_eV": 3.23, "below_conduction_band_eV": 1.16}, {"charges": "+1/0", "above_valence_band_eV": 3.78, "below_conduction_band_eV": 0.61}]}, "ground_state": {"method": "r²SCAN", "program": "our DFT code", "energy_above_hull_meV_per_atom": 72, "magnetic_order": "none"}, "notes_on_the_results": {"notes": ["Charges from +2 to 0 were calculated, in a supercell of 120 atoms whose images lie 10.5 Å apart. There, at one mean-value k-point, away from Γ, VASP relaxed seven defect structures with PBEsol, and then, with r²SCAN, the best at each charge that the defect held. A relaxation stops, often at its first step in the second functional, once it is predicted to gain under 4 meV more in the first or 8 meV in the second, and that gain is counted. One that runs out of steps may have up to 50 meV left. The size correction (after Kumagai and Oba) uses a static permittivity of 17 to 26 by axis. Of three sites it is on the one that is lowest at a charge of +2, by 0.15 and 0.16 eV in PBEsol. Its other charges were started only there, and on another site its levels may differ.", "VASP then ran HSE06 on three of the defect's structures and on the perfect cell, with the atoms held. Those are the states that were stable in r²SCAN or might become so, and the hybrid hasn't tested any other charge. The valence-band top is the perfect cell's highest level, moved by r²SCAN's step from its k-point to the true top, and the gap of 4.4 eV is HSE06's by our DFT code.", "As the Fermi level rises through the gap, the defect's charge goes from +2 to +1, then 0. (+2/+1) lies 3.23 eV above the valence-band top and 1.16 eV below the conduction-band bottom. (+1/0) lies 3.78 eV above the valence-band top and 0.61 eV below the conduction-band bottom. No negative state was found to be stable in the gap.", "Counting from the valence-band top, the study from r²SCAN's energies, in the same gap, has (+2/+1) at 3.46 eV; (+1/0) at 3.49 eV.", "At a charge of +2, its nearest B (at first 1.38 Å away) moves about 0.6 Å outwards. At a charge of +1, with one unpaired electron and 95% of the atoms' spin on one Ti, its nearest B (at first 1.38 Å away) moves about 0.55 Å outwards. At a charge of 0, its nearest B (at first 1.38 Å away) moves about 0.2 Å inwards.", "At a charge of +1, HSE06 leaves a force of 1.1 eV/Å, net of any in the perfect cell, on an atom, so that state might gain up to some tenths of an eV by relaxing.", "No run was made at a negative charge, since the search stops where PBEsol shows no level of the defect's own for more electrons, so such a state isn't ruled out."]}, "run_times": {"this_property": ["Our DFT code, r²SCAN single point (20 atoms, 48 k-points): 5 s on 4 vCPUs (AMD EPYC).", "Our DFT code, HSE06 single point with band energies (20 atoms, 36 k-points, bands at 5 k-points): 2.6 min on 16 vCPUs (Intel Xeon).", "Our DFT code, r²SCAN single point with band energies (20 atoms, 96 k-points, bands at 4 k-points): 15 s on 4 vCPUs (Intel Xeon).", "Our DFT code, r²SCAN DFPT Γ-point phonons, permittivity and Born charges with their ground state (20 atoms, 48 k-points, further k-points of its own for the field's response): 46 s on 16 vCPUs (Intel Xeon).", "pydefect, finite-size charge corrections, 10 runs: 2 to 4 s each on 4 vCPUs, summing to 28 s.", "Its runs, timed or not, include those on the perfect crystal, and the semilocal search for the defect's structures."]}}